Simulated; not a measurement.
{"formula": "Ta3N5", "space_group": "Cmcm", "property": "a dopant's or impurity's charge states, levels and formation energy", "of": {"defect": "K on Ta's site", "site": ["Ta", "8f", 0, 0.1334, 0.56]}, "series": ["Guests on Ta's site in Ta3N5 (Cmcm)", "K on Ta's site in different crystals"], "results": {"r²SCAN": {"method": {"name": "r²SCAN supercell at one k-point, searched from several starting structures in PBEsol, corrected for its size, and set against HSE06's band edges, with the energies of the states that are stable or nearly so from a larger supercell of 160 atoms", "program": "VASP 6.6.1 for the supercells and the alignment of the band edges, and our DFT code for the host's permittivities, gap in HSE06 and competing phases, with our own scripts for the search, the relaxations and the size correction", "known_error": "As it's run here, against 16 measured levels of s and p elements on a site (12 in Si or Ge), this method was 0.09 eV off on average, or 7% of the gap (34% at worst), where guessing mid-gap is 31% off. That passed our mark. It gave no value for 2 more. The tests of the method as it's run here weren't blind: the calculation, and our rules for which values count, were refined after results on those cases had been seen, though nothing was fitted to them. Formation energies were checked only for 8 interstitial 3d metals in Si, and were 0.43 eV (16%) from measured ones on average, and mostly too low.", "formation_energies": "They are VASP's, all lowered by 0.16 eV, which is our DFT code's difference from it on single points at a charge of +2, each with its own elements. That is because VASP's PAW files here are lighter. At a charge of −2 the shifted energy still lies about 0.11 eV below our DFT code's."}, "values": {"host_band_gap_in_HSE06_eV": 2.27, "stable_charges": [4, 3, 2, -2, -4], "transition_levels": [{"charges": "+4/+3", "above_valence_band_eV": 0.16, "below_conduction_band_eV": 2.11}, {"charges": "+3/+2", "above_valence_band_eV": 0.33, "below_conduction_band_eV": 1.94}, {"charges": "+2/-2", "above_valence_band_eV": 1.35, "below_conduction_band_eV": 0.92}, {"charges": "-2/-4", "above_valence_band_eV": 1.81, "below_conduction_band_eV": 0.46}], "formation_energy_with_fermi_level_at_valence_band_top_eV": {"+4": 3.49, "+3": 3.65, "+2": 3.98, "0": 7.56, "-1": 8.54, "-2": 9.37, "-3": 11.76, "-4": 12.99}, "formation_energy_with_fermi_level_in_mid_gap_eV": 6.25, "growth_for_these_energies": {"chemical_potentials_from_elements_at_0_K_eV": {"K": -0.76, "Ta": -1.74}, "in_equilibrium_with": ["solid KTaN₂ from the Materials Project", "solid Ta₃N₄ (structure from our own calculations)"]}, "unpaired_electrons": {"+4": 0, "+3": 1, "+2": 0, "-2": 0, "-4": 0}}, "bader_charges": {"method": "Bader's partition of r²SCAN's density in our DFT code, on VASP's structures and spins, in units of e. They are usually much smaller than formal charges.", "by_the_cell's_charge": {"+4": {"guest": 0.8, "atom_that_it_replaces": 2.69, "nearest_neighbours": [{"element": "Ta", "count": 1, "mean_charge": 2.65, "in_the_perfect_crystal": 2.69}, {"element": "N", "count": 6, "mean_charge": -1.22, "in_the_perfect_crystal": -1.6}]}, "+3": {"guest": 0.77, "atom_that_it_replaces": 2.69, "nearest_neighbours": [{"element": "Ta", "count": 1, "mean_charge": 2.57, "in_the_perfect_crystal": 2.73}, {"element": "N", "count": 5, "mean_charge": -1.29, "in_the_perfect_crystal": -1.6}]}, "+2": {"guest": 0.76, "atom_that_it_replaces": 2.69, "nearest_neighbours": [{"element": "Ta", "count": 1, "mean_charge": 2.57, "in_the_perfect_crystal": 2.73}, {"element": "N", "count": 5, "mean_charge": -1.3, "in_the_perfect_crystal": -1.6}]}, "−2": {"guest": 0.77, "atom_that_it_replaces": 2.69, "nearest_neighbours": [{"element": "N", "count": 5, "mean_charge": -1.46, "in_the_perfect_crystal": -1.62}]}, "−4": {"guest": 0.72, "atom_that_it_replaces": 2.69, "nearest_neighbours": [{"element": "N", "count": 6, "mean_charge": -1.55}]}}}, "second_code": {"method": "Our DFT code repeated the stable states in r²SCAN as single points on VASP's structures and spins, with its own PAW files and its own energies of the elements. It then searched each for a lower electronic state, with the spin free and the atoms held. The structures, the band edges, any change in a larger supercell and any hydrogen-like estimate are taken from the first calculation, so those aren't checked.", "levels_above_valence_band": {"(+4/+3)": {"VASP_eV": 0.16, "dft_eV": 0.21, "difference_as_percent_of_the_gap": 2.4}, "(+3/+2)": {"VASP_eV": 0.33, "dft_eV": 0.33, "difference_as_percent_of_the_gap": 0.3}, "(+2/−2)": {"VASP_eV": 1.35, "dft_eV": 1.37, "difference_as_percent_of_the_gap": 1.2}, "(−2/−4)": {"VASP_eV": 1.81, "dft_eV": 1.81, "difference_as_percent_of_the_gap": -0.1}}, "formation_energy_from_the_elements_in_mid_gap": {"VASP_eV": 7.39, "dft_eV": 7.23, "difference_as_percent": -2.2}, "search_by_charge": {"+4": "It found no state more than 0.05 eV lower.", "+3": "It found no state more than 0.05 eV lower.", "+2": "It found no state more than 0.05 eV lower.", "−2": "It found no state more than 0.05 eV lower.", "−4": "It found no state more than 0.05 eV lower."}}, "g0w0": {"method": "Our DFT code ran G₀W₀ from r²SCAN, without spin–orbit coupling, on the host's own cell, with a k-mesh of 4×4×2, and on the defect's closed shells, with the supercell's 80 sites and one k-point. A closed shell's quasiparticle gives the level with the atoms held, and our own code corrects that for the cell's size, taking its charge as a point. VASP's energy of the relaxation that follows is added where an electron leaves, and subtracted where one arrives. A level that takes several electrons at once is the mean of its steps. These levels weren't converged in the cell's size or checked against measurements, and a d or f level can depend strongly on the functional from which G₀W₀ starts.", "host's_gap_eV": 2.08, "levels": {"(+4/+3)": {"r²SCAN's_level_as_percent_of_HSE06's_gap": 7, "G₀W₀'s_level_above_its_valence_band_eV": 0.17, "as_percent_of_its_gap": 8, "steps": [{"from_charge": 4, "to_charge": 3, "G₀W₀'s_level_with_the_atoms_held_eV": 2.04, "change_in_a_larger_supercell_eV": -0.25}]}, "(+3/+2)": {"r²SCAN's_level_as_percent_of_HSE06's_gap": 14, "G₀W₀'s_level_above_its_valence_band_eV": 0.08, "as_percent_of_its_gap": 4, "steps": [{"from_charge": 2, "to_charge": 3, "G₀W₀'s_level_with_the_atoms_held_eV": -0.28, "change_in_a_larger_supercell_eV": -0.03}]}}}}, "HSE06": {"method": {"name": "HSE06 supercell at one k-point, with the atoms relaxed from where r²SCAN left them after a search in PBEsol, and corrected for its size, with r²SCAN's changes of energy in a larger supercell of 160 atoms", "program": "Our DFT code, after the semilocal runs in VASP 6.6.1, with our own scripts for the search, the relaxations and the size correction", "known_error": "As it's run here, against 18 measured levels of s and p elements on a site (13 in Si or Ge), this method was 0.08 eV off on average, or 9% of the gap (36% at worst), and mostly too high, where guessing mid-gap is 32% off. That passed our mark. The tests of the method as it's run here weren't blind: the calculation, and our rules for which values count, were refined after results on those cases had been seen, though nothing was fitted to them."}, "values": {"host_band_gap_eV": 2.27, "stable_charges": [4, 2, -2, -4], "further_charges_may_be_stable": true, "transition_levels": [{"charges": "+4/+2", "above_valence_band_eV": 0.35, "below_conduction_band_eV": 1.92}, {"charges": "+2/-2", "above_valence_band_eV": 1.4, "below_conduction_band_eV": 0.87}, {"charges": "-2/-4", "above_valence_band_eV": 1.95, "below_conduction_band_eV": 0.32}]}}, "DD-RSH-CAM": {"method": {"name": "DD-RSH-CAM supercell at one k-point, with the atoms relaxed from where r²SCAN left them after a search in PBEsol, and corrected for its size, with r²SCAN's changes of energy in a larger supercell of 160 atoms", "program": "Our DFT code, after the semilocal runs in VASP 6.6.1, with our own scripts for the search, the relaxations and the size correction", "known_error": "As it's run here, against 16 measured levels of s and p elements on a site (13 in Si or Ge), this method was 0.10 eV off on average, or 10% of the gap (42% at worst), and mostly too high, where guessing mid-gap is 31% off. That passed our mark. It gave no value for 2 more. The tests of the method as it's run here weren't blind: the calculation, and our rules for which values count, were refined after results on those cases had been seen, though nothing was fitted to them."}, "values": {"host_band_gap_eV": 2.31, "transition_levels": [{"charges": "+4/+3"}, {"charges": "+3/+2"}, {"charges": "+2/-2", "above_valence_band_eV": 1.48, "below_conduction_band_eV": 0.83}, {"charges": "-2/-4", "below_conduction_band_eV": 0.31}], "capture_of_a_carrier": {"captures": "electron", "relaxation_energy_eV": 0.74, "mean_phonon_energy_meV": 63, "huang_rhys_factor": 11.7, "emission_width_at_300_K_eV": 0.56}}}}, "formation_energy_from_the_elements_in_mid_gap": {"about": "The guest comes from its element at 0 K, and any atom that it replaces returns to its own, so no compound limits their chemical potentials. The Fermi level is in the middle of HSE06's gap, and each method has its own lowest charge there. The elements have r²SCAN's structures and magnetic orders in each method, but for weak moments and moves worth under 0.05 eV, and any change that r²SCAN found in a larger supercell is added in each. Unless it's noted otherwise, the r²SCAN and rev-vdW-DF2 values are VASP's, shifted by our DFT code's difference from it on single points in r²SCAN. The HSE06 value comes from the same code and supercells as its levels, with no dispersion forces. The rev-vdW-DF2 value comes from single points in VASP on r²SCAN's structures and spins, at each charge within 0.5 eV of the lowest in r²SCAN. HSE06's and rev-vdW-DF2's formation energies haven't been checked against measurements. HSE06's value rests on elemental Ta, and a hybrid is poorly suited to a metal with partly filled d bands.", "r²SCAN": {"program": "VASP, shifted towards our DFT code", "charge": 2, "energy_eV": 7.23}, "HSE06": {"program": "our DFT code", "charge": 2, "energy_eV": 7.41, "by_charge_with_fermi_level_at_valence_band_top_eV": {"+4": 4.44, "+2": 5.14, "−2": 10.74, "−4": 14.64}}, "rev-vdW-DF2": {"program": "VASP, shifted towards our DFT code", "charge": 2, "energy_eV": 6.79}, "agreement": {"on_the_sign": "they agree", "spread_eV": 0.62, "spread_as_percent_of_the_mean_size": 9}}, "explaining_quantities": {"about": "These are for the first supercell, and the charges that came out stable, except those whose energy is only an estimate. Each functional relaxes from the last one's structure, and stops once it's predicted to gain under 8 meV more (16 in r²SCAN, after its first step), so distances may be a few hundredths of an Å off its own minimum, or still the last one's. One k-point can split bonds that should be equal, by as much as 6% for a soft centre in a narrow gap, and so a splitting of that size doesn't show a real distortion. A guest's move off its site may be false too. Orbitals are Kohn–Sham ones at the supercell's one k-point, which misses the band edges, and count from that functional's own valence-band top with no correction for the cell's charge, so they aren't transition levels. The nearest atoms needn't all be bonded.", "host_band_edges_on_r²SCAN's_structure_with_the_mean_potentials_aligned": {"r²SCAN": {"valence_band_top_eV": 0.0, "conduction_band_bottom_eV": 1.58}, "HSE06": {"conduction_band_bottom_eV": 1.85}}, "host_static_permittivity_in_r²SCAN_principal_values": [33.6, 38.1, 57.0], "r²SCAN": {"moments_and_shares": "within VASP's atomic spheres", "nearest_atoms_of_the_replaced_atom_Å": {"N": [1.95, 2.03, 2.04, 2.04, 2.23, 2.26]}, "by_charge": {"+4": {"nearest_atoms_Å": {"N": [2.53, 2.59, 2.75, 2.78, 2.82, 3.0, 3.09], "Ta": [3.06]}, "guest_off_its_site_Å": 1.65, "largest_move_of_a_host_atom_Å": 1.4, "the_cell's_moment_μB": 0, "highest_filled_orbital": {"eV": 0.1, "percent_on_the_guest": 1}, "lowest_empty_orbital": {"percent_on_the_guest": 3}}, "+3": {"nearest_atoms_Å": {"N": [2.43, 2.58, 2.6, 2.63, 2.87, 3.04], "Ta": [2.9]}, "guest_off_its_site_Å": 2.2, "largest_move_of_a_host_atom_Å": 1.34, "the_cell's_moment_μB": 1, "moment_on_the_guest_μB": 0.0, "highest_filled_orbital": {"percent_on_the_guest": 1}, "lowest_empty_orbital": {"eV": 0.58, "percent_on_the_guest": 0}}, "+2": {"nearest_atoms_Å": {"N": [2.43, 2.55, 2.61, 2.63, 2.89], "Ta": [2.92]}, "guest_off_its_site_Å": 2.16, "largest_move_of_a_host_atom_Å": 1.35, "the_cell's_moment_μB": 0, "highest_filled_orbital": {"eV": -0.15, "percent_on_the_guest": 0}, "lowest_empty_orbital": {"eV": 1.61, "percent_on_the_guest": 4}}, "-2": {"nearest_atoms_Å": {"N": [2.38, 2.46, 2.46, 2.5, 2.57, 2.95]}, "guest_off_its_site_Å": 0.76, "largest_move_of_a_host_atom_Å": 1.11, "the_cell's_moment_μB": 0, "highest_filled_orbital": {"eV": -0.14, "percent_on_the_guest": 1}, "lowest_empty_orbital": {"eV": 2.12, "percent_on_the_guest": 0}}, "-4": {"nearest_atoms_Å": {"N": [2.24, 2.3, 2.31, 2.45, 2.5, 2.67]}, "guest_off_its_site_Å": 0.27, "largest_move_of_a_host_atom_Å": 0.51, "the_cell's_moment_μB": 0, "highest_filled_orbital": {"eV": 0.07, "percent_on_the_guest": 6}, "lowest_empty_orbital": {"eV": 2.14, "percent_on_the_guest": 0}}}}, "HSE06": {"moments_and_shares": "Hirshfeld's and Voronoi's, in our DFT code", "nearest_atoms_of_the_replaced_atom_Å": {"N": [1.95, 2.03, 2.04, 2.04, 2.23, 2.25]}, "by_charge": {"+4": {"nearest_atoms_Å": {"N": [2.53, 2.6, 2.76, 2.77, 2.87, 3.02, 3.09], "Ta": [3.07]}, "guest_off_its_site_Å": 1.65, "largest_move_of_a_host_atom_Å": 1.34, "the_cell's_moment_μB": 0, "highest_filled_orbital": {"eV": 0.07, "percent_on_the_guest": 0}, "lowest_empty_orbital": {"eV": 2.52, "percent_on_the_guest": 1}}, "+2": {"nearest_atoms_Å": {"N": [2.43, 2.55, 2.6, 2.64, 2.91], "Ta": [2.93]}, "guest_off_its_site_Å": 2.14, "largest_move_of_a_host_atom_Å": 1.33, "the_cell's_moment_μB": 0, "highest_filled_orbital": {"eV": -0.15, "percent_on_the_guest": 0}, "lowest_empty_orbital": {"eV": 2.56, "percent_on_the_guest": 1}}, "-2": {"nearest_atoms_Å": {"N": [2.39, 2.47, 2.47, 2.51, 2.59, 2.96]}, "guest_off_its_site_Å": 0.75, "largest_move_of_a_host_atom_Å": 1.12, "the_cell's_moment_μB": 0, "highest_filled_orbital": {"eV": -0.16, "percent_on_the_guest": 1}, "lowest_empty_orbital": {"eV": 2.83, "percent_on_the_guest": 0}}, "-4": {"nearest_atoms_Å": {"N": [2.25, 2.32, 2.33, 2.46, 2.51, 2.66]}, "guest_off_its_site_Å": 0.26, "largest_move_of_a_host_atom_Å": 0.52, "the_cell's_moment_μB": 0, "highest_filled_orbital": {"eV": 0.08, "percent_on_the_guest": 3}, "lowest_empty_orbital": {"eV": 2.86, "percent_on_the_guest": 0}}}}, "DD-RSH-CAM": {"moments_and_shares": "Hirshfeld's and Voronoi's, in our DFT code", "nearest_atoms_of_the_replaced_atom_Å": {"N": [1.95, 2.03, 2.04, 2.04, 2.23, 2.25]}, "by_charge": {"+4": {"nearest_atoms_Å": {"N": [2.53, 2.59, 2.75, 2.77, 2.86, 3.03, 3.08], "Ta": [3.06]}, "guest_off_its_site_Å": 1.64, "largest_move_of_a_host_atom_Å": 1.32, "the_cell's_moment_μB": 0, "highest_filled_orbital": {"eV": 0.1, "percent_on_the_guest": 0}, "lowest_empty_orbital": {"eV": 2.61, "percent_on_the_guest": 1}}, "+3": {"nearest_atoms_Å": {"N": [2.44, 2.57, 2.59, 2.63, 2.87], "Ta": [2.91]}, "guest_off_its_site_Å": 2.2, "largest_move_of_a_host_atom_Å": 1.3, "the_cell's_moment_μB": 1, "moment_on_the_guest_μB": 0.0, "highest_filled_orbital": {"eV": -0.24, "percent_on_the_guest": 0}, "lowest_empty_orbital": {"eV": 1.59, "percent_on_the_guest": 0}}, "+2": {"nearest_atoms_Å": {"N": [2.43, 2.55, 2.6, 2.64, 2.92], "Ta": [2.93]}, "guest_off_its_site_Å": 2.13, "largest_move_of_a_host_atom_Å": 1.33, "the_cell's_moment_μB": 0, "highest_filled_orbital": {"eV": -0.14, "percent_on_the_guest": 0}, "lowest_empty_orbital": {"eV": 2.65, "percent_on_the_guest": 1}}, "-2": {"nearest_atoms_Å": {"N": [2.4, 2.47, 2.48, 2.51, 2.58, 2.96]}, "guest_off_its_site_Å": 0.75, "largest_move_of_a_host_atom_Å": 1.12, "the_cell's_moment_μB": 0, "highest_filled_orbital": {"eV": -0.14, "percent_on_the_guest": 1}, "lowest_empty_orbital": {"eV": 2.87, "percent_on_the_guest": 0}}, "-4": {"nearest_atoms_Å": {"N": [2.25, 2.32, 2.33, 2.46, 2.51, 2.66]}, "guest_off_its_site_Å": 0.26, "largest_move_of_a_host_atom_Å": 0.52, "the_cell's_moment_μB": 0, "highest_filled_orbital": {"eV": 0.07}, "lowest_empty_orbital": {"eV": 2.89, "percent_on_the_guest": 0}}}}}, "structure": {"host": {"relaxed_in": "r²SCAN", "relaxed_by": "our DFT code", "cell": {"a": 3.872, "b": 10.262, "c": 10.298}, "sites": [["Ta", "4c", 0, 0.1966, 0.25], ["Ta", "8f", 0, 0.1334, 0.56], ["N", "4c", 0, 0.763, 0.25], ["N", "8f", 0, 0.047, 0.1187], ["N", "8f", 0, 0.3079, 0.0741]], "starting_structure": "a measured one from the Crystallography Open Database"}, "defect_in_r²SCAN": {"supercell_vectors_Å": [[0.0, -10.262, 0.0], [0.0, 0.0, 10.298], [-9.681, -5.131, 0.0]], "the_16_nearest_atoms_from_the_guest_by_charge_Å": {"+4": [["N", -2.43, -0.67, 0.27], ["N", 1.36, 2.02, -0.86], ["N", -1.27, -0.08, -2.43], ["N", 2.58, -1.03, 0.01], ["N", -1.19, 2.16, 1.37], ["N", -1.2, -0.91, 2.6], ["Ta", 2.91, 0.79, -0.54], ["N", -3.09, 0.2, 0.06], ["N", 0.69, -2.34, -2.02], ["Ta", -1.29, -1.92, -2.19], ["Ta", 0.7, 2.86, 1.3], ["Ta", -1.27, -2.58, 1.6], ["N", 0.7, -3.1, 1.4], ["N", 2.62, 1.88, 1.38], ["N", -1.27, -3.25, -0.44], ["N", 0.69, 1.57, 3.15]], "+3": [["N", 0.7, 2.12, -0.96], ["N", -2.31, 0.17, -1.13], ["N", 2.51, -0.49, -0.51], ["N", -1.43, -0.55, 2.14], ["N", 0.6, -2.65, 0.92], ["Ta", -1.4, -2.26, 1.16], ["N", -1.4, 2.51, 0.97], ["Ta", 2.56, 1.44, -1.12], ["N", 0.6, -1.89, -2.45], ["N", -2.98, 1.03, -0.86], ["Ta", 0.52, 3.14, 0.78], ["N", -1.38, -2.87, -0.92], ["N", 0.55, 1.94, 2.63], ["Ta", -1.35, -1.51, -2.65], ["N", 2.52, -0.5, 2.21], ["Ta", 2.57, -2.02, 0.9]], "+2": [["N", 0.74, 2.13, -0.91], ["N", -2.34, 0.2, -1.0], ["N", 2.52, -0.49, -0.46], ["N", -1.41, -0.55, 2.15], ["N", 0.62, -2.65, 0.97], ["Ta", -1.39, -2.27, 1.19], ["N", -1.38, 2.55, 1.0], ["N", 0.62, -1.9, -2.4], ["Ta", 2.59, 1.44, -1.07], ["Ta", -1.34, -1.44, -2.59], ["N", -2.99, 1.07, -0.74], ["Ta", 0.53, 3.14, 0.83], ["N", -1.25, 0.37, -3.03], ["N", -1.37, -2.9, -0.84], ["N", 0.57, 1.93, 2.68], ["Ta", 2.58, -2.02, 0.96]], "-2": [["N", -0.01, -2.37, -0.21], ["N", -2.05, 1.3, -0.35], ["N", 2.05, 1.3, -0.35], ["N", 0.0, 1.89, 1.64], ["N", 0.01, -0.37, -2.55], ["N", 0.01, -1.29, 2.65], ["Ta", 0.0, -2.16, -2.16], ["N", 0.0, 2.48, -2.04], ["Ta", -1.91, 2.32, 1.41], ["Ta", 1.93, 2.32, 1.41], ["Ta", 0.01, -2.96, 1.66], ["Ta", -0.01, 0.62, 3.38], ["Ta", -1.9, 2.88, -1.7], ["Ta", 1.9, 2.88, -1.69], ["Ta", -0.01, 1.21, -3.66], ["N", 0.01, -3.86, -0.38]], "-4": [["N", -0.12, -2.22, 0.21], ["N", 2.12, 0.89, -0.07], ["N", -2.14, 0.88, -0.07], ["N", -0.01, 1.5, 1.93], ["N", -0.02, -0.88, -2.34], ["N", -0.02, 2.02, -1.74], ["Ta", -0.03, -2.61, -1.64], ["Ta", -1.96, 1.88, 1.7], ["Ta", 1.95, 1.89, 1.7], ["Ta", 1.91, 2.43, -1.44], ["Ta", -1.95, 2.43, -1.44], ["N", 0.0, -1.74, 2.97], ["Ta", -0.03, 0.72, -3.39], ["Ta", -0.02, 0.13, 3.6], ["Ta", -0.02, -3.34, 1.67], ["Ta", 3.89, 0.15, -0.25]]}}}, "notes": {"on all the methods": ["Charges from +4 to −4 were calculated, in a supercell of 80 atoms whose images lie 10.3 Å apart. There, at one mean-value k-point, away from Γ, VASP relaxed 170 defect structures with PBEsol, and then, with r²SCAN, the best at each charge that the defect held. A relaxation stops, often at its first step in the second functional, once it is predicted to gain under 4 meV more in the first or 8 meV in the second (16 after its first step), and that gain is counted. One that runs out of steps may have up to 50 meV left. The size correction (after Kumagai and Oba) uses a static permittivity of 34 to 57 by axis. Of the structures in PBEsol, 64 began from random distortions on the reported site, at charges of +4, +3, +2, +1, −2 and −4, and nine of these came to no usable end. Where PBEsol left other forms near the best there, the lowest few were relaxed in r²SCAN too. Last, four in PBEsol began from the best structure of a nearby charge. That stage found no clearly lower state that is counted. Each of two sites of Ta had its own search through the charges. The numbers here are for the site Ta2, on which the defect costs least in r²SCAN, to within 0.05 eV, at a charge of +2.", "The levels on the other site are only for information, and are from r²SCAN's energies in the first supercell, counted from HSE06's valence-band top. On Ta1 it costs 0.67 eV more in mid-gap, and has (0/−1) at 1.36 eV; (−1/−4) unsettled at 1.47 eV. So a lower state on another site may have been missed.", "This K has no valence electron left to give once the defect's charge is −4, so at −2, +2 and +4 the further holes are on the host's atoms.", "Only the nearest neighbours are listed, so longer bonds may be left out.", "An element's sites are numbered in the order in which the structure lists them.", "Every value leaves out spin–orbit coupling, which in r²SCAN hardly changes the host's gap.", "The host was relaxed with its symmetry kept. On a coarser k-mesh that both codes took, VASP's gap with the supercell's PAW files differs from our DFT code's in HSE06 by −0.074 eV (−3.2%), and in DD-RSH-CAM by −0.147 eV (−6.4%). The conduction-band bottom is set by our DFT code's gap, so depths below it from VASP's cells would change by as much against VASP's own.", "DD-RSH-CAM's share of exact exchange comes from the electronic permittivity in r²SCAN, and wasn't made self-consistent. Fitted to the screening in the random-phase approximation on r²SCAN's bands, its inverse range is 1.43 Å⁻¹.", "The search can still miss a lower structure. In 91 settled defects of a random sample, twelve further random starting structures at each charge that they held lowered the least energy at some Fermi level by over 0.1 eV in 11, in r²SCAN's first supercell. The median of those falls was 0.4 eV (17% of the gap), and the largest 1.9 eV. Counting unstable charges too, 27 of 424 states fell by over 0.1 eV. This record's values include no such further random structures.", "To scale any error here, 0.1 eV is 4.4% of this crystal's gap in HSE06. The tests and other runs of ours that the methods' notes cite mostly used earlier builds of the programs."], "on r²SCAN": ["Aligned by the mean electrostatic potential, HSE06's valence-band top lies 0.42 eV below r²SCAN's, and its conduction-band bottom 0.26 eV above r²SCAN's, whose gap is 1.58 eV with the supercell's settings. Unless it is said below, a deep level stays put while those edges move, so its depth changes by that edge's shift.", "With r²SCAN, VASP also relaxed the states that are stable or nearly so in a larger supercell, of 160 atoms whose images lie 12.9 Å apart, and corrected them likewise. That changed their energies by +0.39 eV at +4, +0.14 eV at +3, +0.11 eV at +2, +0.10 eV at +1, +0.07 eV at +1 with the electron trapped, −0.01 eV at 0, +0.11 eV at −1, +0.16 eV at −2, +0.15 eV at −3 and +0.17 eV at −4. The results include those changes, while the structures and the relaxation that follows a capture are the first cell's. Any other charge takes the change of the nearest one that was repeated without a trapped carrier. Counting from the valence-band top, the first cell alone gave (+4/+2) at 0.38 eV; (+2/−2) at 1.33 eV; (−2/−4) at 1.81 eV. A still larger cell might move (+4/+3) and the formation energy by up to as much again, either way.", "The level (+2/−2) takes more than one electron at once (negative U), and there the charge +1 lies 0.17 eV higher with its electron self-trapped (and its self-interaction taken out), 0 lies 0.89 eV higher and −1 lies 0.52 eV higher. The level (−2/−4) takes more than one electron at once (negative U), and there the charge −3 lies 0.58 eV higher.", "At a charge of −4, it has 6 N at 2.24 to 2.67 Å, where Ta had 6 N at 1.95 to 2.26 Å, and lies 0.3 Å off the site. At a charge of −2, it has 5 N at 2.38 to 2.57 Å, where Ta had 6 N at 1.95 to 2.26 Å (of which 1 N is now 3.21 Å away), and lies 0.8 Å off the site, and one N atom has moved 1.1 Å away from the defect's site, and two N have formed a bond of 1.50 Å. At a charge of +2, it has 5 N at 2.43 to 2.89 Å and 1 Ta at 2.92 Å, where Ta had 6 N at 1.95 to 2.26 Å (of which 4 N are now 3.07 to 4.27 Å away), and lies 2.2 Å off the site, and one N atom has moved 1.3 Å off its site, and two N have formed a bond of 1.12 Å. At a charge of +3, with one unpaired electron and 55% of the atoms' spin on one N, it has 5 N at 2.43 to 2.87 Å and 1 Ta at 2.90 Å, where Ta had 6 N at 1.95 to 2.26 Å (of which 4 N are now 3.04 to 4.26 Å away), and lies 2.2 Å off the site, and one N atom has moved 1.3 Å off its site, and two N have formed a bond of 1.12 Å. At a charge of +4, it has 6 N at 2.53 to 3.00 Å and 1 Ta at 3.06 Å, where Ta had 6 N at 1.95 to 2.26 Å (of which 2 N are now 3.09 to 3.61 Å away), and lies 1.7 Å off the site, and 2 N atoms have moved 1.2 to 1.4 Å off their sites, and two N have formed a bond of 1.11 Å.", "By these energies the crystal can't form from N₂ at 1000 K and 1 bar (−1.03 eV for N), so the growth that needs the least of that gas is taken, whether or not it is the best.", "The following capture's numbers are only for information, and aren't settled, since one of its two states is never stable. At a charge of +1 the defect can capture a hole from the valence-band top, which frees 1.52 eV. The atoms then move, by 2.7 amu^½ Å in mass-weighted distance, and give 0.53 eV to phonons, so the emission peaks at 0.98 eV. Of that relaxation, 0.15 eV is the correction for the cell's size, mostly for the ions' polarisation beyond it. The motion and its forces are only those within the cell. By the forces that set off that motion, the phonons' mean energy is 117 meV, and so the Huang–Rhys factor is 4.6. That makes the band 0.59 eV wide at half its height in the cold, and 0.60 eV at 300 K. The two states' parabolas cross 0.45 eV up, which is the classical barrier to capture without light. Any error in HSE06's gap passes into these energies. This capture is at the level (+2/+1), 1.52 eV above the valence-band top and 0.76 eV below the conduction-band bottom. That isn't among the levels above, since the state at a charge of +1 misses being stable by 0.17 eV where it comes nearest. In that state the electron traps itself. 34% of its orbital is on one N, with 29% on another N nearby. The first N's bond to Ta, of 2.49 Å, shortens by 0.05 Å, and its bond to K, of 2.55 Å, lengthens by 0.04 Å.", "That near the valence-band top, and at so high a charge, (+4/+3) may not lie in the gap at all, given the error of the correction for the cell's size.", "With the Fermi level at the valence-band top, the formation energy is 5.50 eV at a charge of +1. By these runs that charge is never stable.", "The supercell's shape and volume were held, and the strain around this K reaches its images, so the formation energies may be too high or too low.", "The level (+4/+3) lies inside r²SCAN's own valence band, and would leave the gap if it moved with that edge to HSE06's. The level (+3/+2) lies inside r²SCAN's own valence band, and would leave the gap if it moved with that edge to HSE06's. The charge +3 is stable by only 0.08 eV, which is within this method's error, so it may not be stable at all.", "The chemical potentials rest on energies at 0 K in r²SCAN, by our DFT code, of the elements, the host and any competing phases, each relaxed within its symmetry and searched for lower magnetic states in small cells. Those phases were picked from lists of known and predicted crystals by earlier calculations and learned potentials' estimates, so one may have been missed. Unmeasured cells that seem to be only the host with a little of the guest weren't counted.", "The potentials depend on a compound of which our lists have no measured structure. If it isn't really so stable, the defect would usually cost less.", "At a charge of +2 and +3 it has moved so far that it is really an interstitial beside a vacancy."], "on HSE06": ["Our DFT code then relaxed the perfect cell and ten of the defect's structures in HSE06, on the same lattice. The perfect cell's atoms moved by up to 0.01 Å, which gained 0.03 eV, and the defect's structures were given the same moves beforehand. The valence-band top and the gap of 2.27 eV are HSE06's by our DFT code for the crystal's own cell, whose atoms were relaxed likewise, but on a k-mesh and with its symmetry kept. That hardly changed the gap.", "At each structure's end our DFT code searched for a lower electronic state, with the net spin free. The atoms were held in that search, so it can miss a state that is lower only once they have moved. For the states that count it found none more than 0.03 eV lower.", "With r²SCAN, VASP also relaxed the states that are stable or nearly so in a larger supercell, of 160 atoms whose images lie 12.9 Å apart, and corrected them likewise. That changed their energies by +0.39 eV at +4, +0.14 eV at +3, +0.11 eV at +2, +0.07 eV at +1, −0.01 eV at 0, +0.11 eV at −1, +0.16 eV at −2, +0.15 eV at −3 and +0.17 eV at −4. HSE06 wasn't run in that cell, and its energies at those charges are given the same changes. A still larger cell might move a level by up to as much again, either way. Any other charge takes the change of the nearest one that was repeated without a trapped carrier. Where its own electron is spread and not trapped, that state takes the change of the one without it.", "As the Fermi level rises through the gap, the defect's charge goes from +4 to +2, then −2, then −4. (+4/+2) lies 0.35 eV above the valence-band top and 1.92 eV below the conduction-band bottom. It takes more than one electron at once, but there the charge +3 lies 0.06 eV higher, so near that a negative U isn't shown. (+2/−2) lies 1.40 eV above the valence-band top and 0.87 eV below the conduction-band bottom. It takes more than one electron at once (negative U), and there the charge +1 lies 0.50 eV higher, 0 lies 0.77 eV higher and −1 lies 0.58 eV higher. (−2/−4) lies 1.95 eV above the valence-band top and 0.32 eV below the conduction-band bottom. It takes more than one electron at once (negative U), and there the charge −3 lies 0.70 eV higher.", "Counting from the valence-band top, the study from r²SCAN's energies, in the same gap, has (+4/+3) at 0.16 eV; (+3/+2) at 0.33 eV; (+2/−2) at 1.35 eV; (−2/−4) at 1.81 eV.", "At a charge of −4, it has 6 N at 2.25 to 2.66 Å, where Ta had 6 N at 1.95 to 2.25 Å, and lies 0.3 Å off the site. At a charge of −2, it has 5 N at 2.39 to 2.59 Å, where Ta had 6 N at 1.95 to 2.25 Å (of which 1 N is now 3.20 Å away), and lies 0.8 Å off the site, and one N atom has moved 1.1 Å away from the defect's site, and two N have formed a bond of 1.49 Å. At a charge of +2, it has 5 N at 2.43 to 2.91 Å and 1 Ta at 2.93 Å, where Ta had 6 N at 1.95 to 2.25 Å (of which 4 N are now 3.11 to 4.27 Å away), and lies 2.1 Å off the site, and one N atom has moved 1.3 Å off its site, and two N have formed a bond of 1.09 Å. At a charge of +4, it has 6 N at 2.53 to 3.02 Å and 1 Ta at 3.07 Å, where Ta had 6 N at 1.95 to 2.25 Å (of which 2 N are now 3.09 to 3.65 Å away), and lies 1.7 Å off the site, and 2 N atoms have moved 1.3 Å off their sites, and two N have formed a bond of 1.09 Å.", "At a charge of 0 it can rearrange, but the best such structure that was found misses being stable by 0.77 eV where it comes nearest: it has 5 N at 2.41 to 2.84 Å, where Ta had 6 N at 1.95 to 2.25 Å (of which 1 N is now 3.22 Å away), and lies 0.5 Å off the site, and 2 N atoms have moved 1.1 Å away from the defect's site, and two N have formed a bond of 1.47 Å.", "The defect's own relaxation in HSE06 gained 0.11 eV at +4, 0.13 eV at +3, 0.16 eV at +2, 0.11 eV at +1, 0.03 eV at 0, 0.03 eV at −1, 0.02 eV at −2, 0.01 eV at −3 and 0.01 eV at −4.", "The following capture's numbers are only for information, and aren't settled, since one of its two states isn't counted as stable. At a charge of +4 the defect can capture an electron from the conduction-band bottom, which frees 1.86 eV. Of that relaxation, 0.06 eV is the correction for the cell's size, mostly for the ions' polarisation beyond it. The motion and its forces are only those within the cell. Any error in HSE06's gap passes into these energies. So this capture's relaxation probably includes a step from one well to another, which one pair of parabolas doesn't describe, and no phonon energy, Huang–Rhys factor, barrier or width is given. This capture is at the level (+4/+3), 0.41 eV above the valence-band top and 1.86 eV below the conduction-band bottom. That isn't among the levels above, since the state at a charge of +3 misses being stable by 0.06 eV where it comes nearest. In that state, with one unpaired electron and 61% of the atoms' spin on one N, it has 5 N at 2.44 to 2.86 Å and 1 Ta at 2.91 Å, where Ta had 6 N at 1.95 to 2.25 Å (of which 4 N are now 3.08 to 4.29 Å away), and lies 2.2 Å off the site, and 2 N atoms have moved 1.0 to 1.3 Å off their sites, and two N have formed a bond of 1.09 Å.", "At a charge of +2 it has moved so far that it is really an interstitial beside a vacancy."], "on DD-RSH-CAM": ["Our DFT code then relaxed the perfect cell and ten of the defect's structures in DD-RSH-CAM, on the same lattice. The perfect cell's atoms moved by up to 0.01 Å, which gained 0.04 eV, and the defect's structures were given the same moves beforehand. The valence-band top and the gap of 2.31 eV are DD-RSH-CAM's by our DFT code for the crystal's own cell, whose atoms were relaxed likewise, but on a k-mesh and with its symmetry kept. That widened the gap by 0.01 eV. DD-RSH-CAM's share of exact exchange falls from 100% at short range to 11% at long range, which is the inverse of the crystal's electronic permittivity, and is half way between at 0.3 Å. Where a band edge is made of d levels whose shell isn't full, DD-RSH-CAM's gap can be far too wide: by 1 to 3 eV in the monoxides from MnO to NiO (Liu et al., 2020, J. Phys.: Condens. Matter 32, 015502). In our tests it is 0.7 eV too wide in TiO₂, whose shell is empty, and in LiCoO₂, whose cobalt has no moment, it is 6.5 eV where HSE06 gives 4.2.", "At each structure's end our DFT code searched for a lower electronic state, with the net spin free. The atoms were held in that search, so it can miss a state that is lower only once they have moved. For the states that count it found none more than 0.03 eV lower.", "With r²SCAN, VASP also relaxed the states that are stable or nearly so in a larger supercell, of 160 atoms whose images lie 12.9 Å apart, and corrected them likewise. That changed their energies by +0.39 eV at +4, +0.14 eV at +3, +0.11 eV at +2, +0.07 eV at +1, −0.01 eV at 0, +0.11 eV at −1, +0.16 eV at −2, +0.15 eV at −3 and +0.17 eV at −4. DD-RSH-CAM wasn't run in that cell, and its energies at those charges are given the same changes. A still larger cell might move a level by up to as much again, either way. Any other charge takes the change of the nearest one that was repeated without a trapped carrier. Where its own electron is spread and not trapped, that state takes the change of the one without it.", "It takes more than one electron at once (negative U), and there the charge +1 lies 0.52 eV higher, 0 lies 0.84 eV higher and −1 lies 0.54 eV higher. (−2/−4) lies 2.00 eV above the valence-band top and 0.31 eV below the conduction-band bottom. It takes more than one electron at once (negative U), and there the charge −3 lies 0.65 eV higher.", "Counting from the valence-band top, the study from r²SCAN's energies, in HSE06's gap of 2.3 eV, has (+4/+3) at 0.16 eV; (+3/+2) at 0.33 eV; (+2/−2) at 1.35 eV; (−2/−4) at 1.81 eV. That puts (+4/+3) 2.11 eV, (+3/+2) 1.94 eV, (+2/−2) 0.92 eV and (−2/−4) 0.46 eV below HSE06's conduction-band bottom.", "At a charge of −4, it has 6 N at 2.25 to 2.66 Å, where Ta had 6 N at 1.94 to 2.25 Å, and lies 0.3 Å off the site. At a charge of −2, it has 5 N at 2.40 to 2.58 Å, where Ta had 6 N at 1.94 to 2.25 Å (of which 1 N is now 3.20 Å away), and lies 0.7 Å off the site, and one N atom has moved 1.1 Å away from the defect's site, and two N have formed a bond of 1.49 Å. At a charge of +2, it has 5 N at 2.43 to 2.92 Å and 1 Ta at 2.93 Å, where Ta had 6 N at 1.94 to 2.25 Å (of which 4 N are now 3.11 to 4.26 Å away), and lies 2.1 Å off the site, and one N atom has moved 1.3 Å off its site, and two N have formed a bond of 1.08 Å. At a charge of +3, with one unpaired electron and 63% of the atoms' spin on one N, it has 5 N at 2.44 to 2.87 Å and 1 Ta at 2.91 Å, where Ta had 6 N at 1.94 to 2.25 Å (of which 4 N are now 3.07 to 4.28 Å away), and lies 2.2 Å off the site, and 2 N atoms have moved 1.0 to 1.3 Å off their sites, and two N have formed a bond of 1.08 Å. At a charge of +4, it has 6 N at 2.53 to 3.03 Å and 1 Ta at 3.06 Å, where Ta had 6 N at 1.94 to 2.25 Å (of which 2 N are now 3.08 to 3.63 Å away), and lies 1.6 Å off the site, and 2 N atoms have moved 1.3 Å off their sites, and two N have formed a bond of 1.08 Å.", "The defect's own relaxation in DD-RSH-CAM gained 0.14 eV at +4, 0.17 eV at +3, 0.20 eV at +2, 0.15 eV at +1, 0.04 eV at 0, 0.03 eV at −1, 0.02 eV at −2, 0.01 eV at −3 and 0.01 eV at −4.", "Of that relaxation, 0.15 eV is the correction for the cell's size, mostly for the ions' polarisation beyond it. The motion and its forces are only those within the cell. By the forces that set off that motion, the phonons' mean energy is 63 meV, and so the Huang–Rhys factor is 12. That makes the band 0.51 eV wide at half its height in the cold, and 0.56 eV at 300 K. The two states' parabolas cross 0.44 eV up, which is the classical barrier to capture without light. Any error in DD-RSH-CAM's gap passes into these energies. Stiff modes rule the phonons' mean energy, so the Huang–Rhys factor is a lower bound. This hybrid's light, as it's calculated here, wasn't checked against measurement.", "The charge +3 is stable by only 0.01 eV, which is within this method's error, so it may not be stable at all.", "The search can miss holes that are trapped on separate anions, and the hybrid was given a further start for them only where its notes say so, on one choice of atoms. So a state with several holes may lie lower than any here, by some tenths of an eV or more, which would move or add levels on the valence band's side.", "At a charge of +2 and +3 it has moved so far that it is really an interstitial beside a vacancy."]}, "run_times": ["HSE06 single point, with a search for lower states, in our DFT code, 2 runs (80 atoms): 618 to 1,455 s each on 8 vCPUs (AMD EPYC, Intel Xeon).", "HSE06 relaxation, with a search for lower states, in our DFT code, 11 runs (80 atoms): 414 to 5,388 s each on 8 vCPUs (AMD EPYC, Intel Xeon).", "HSE06 band edges of the host in our DFT code (16 atoms): 33 s on 16 vCPUs (AMD EPYC).", "HSE06 relaxation of the host's own cell in our DFT code (16 atoms): 104 s on 8 vCPUs (AMD EPYC).", "HSE06 band edges of the host in our DFT code (16 atoms): 78 s on 8 vCPUs (AMD EPYC).", "DD-RSH-CAM single point, with a search for lower states, in our DFT code, 2 runs (80 atoms): 402 to 937 s each on 8 vCPUs (AMD EPYC).", "DD-RSH-CAM relaxation, with a search for lower states, in our DFT code, 11 runs (80 atoms): 778 to 6,133 s each on 8 vCPUs (AMD EPYC, Intel Xeon).", "DD-RSH-CAM band edges of the host in our DFT code (16 atoms): 43 s on 16 vCPUs (AMD EPYC).", "DD-RSH-CAM relaxation of the host's own cell in our DFT code (16 atoms): 138 s on 8 vCPUs (AMD EPYC).", "DD-RSH-CAM band edges of the host in our DFT code (16 atoms): 245 s on 8 vCPUs (Intel Xeon).", "HSE06 single point of a reference in our DFT code, 2 runs (1 atoms): 30 to 34 s each on 8 vCPUs (AMD EPYC).", "r²SCAN single point, with a search for lower states, in our DFT code, 6 runs (80 atoms): 58 to 163 s each on 8 vCPUs (AMD EPYC).", "r²SCAN single point of a reference in our DFT code, 2 runs (1 atoms): 5 s each on 8 vCPUs (AMD EPYC).", "G₀W₀ of the host in our DFT code (16 atoms): 69 s on 16 vCPUs (Intel Xeon).", "G₀W₀ of a doped supercell in our DFT code, 2 runs (80 atoms): 346 to 350 s each on 16 vCPUs (AMD EPYC)."]}